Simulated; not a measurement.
{"formula": "AgBi5Te8", "space_group": "F-43m", "property": "surface energy and band edges", "of": {"face": "(1 1 0)", "termination": "half a plane of Bi2Te4, with AgBi3Te4 at 2.27 Å beneath it as cut"}, "method": {"name": "r²SCAN+rVV10 on a slab", "program": "dft"}, "notes": ["The cut leaves half of one plane on each side, and a face that ends in a whole plane can have very different values.", "The cut breaks 6.9 Bi–Te (3.17 Å) and 1.7 Ag–Te (2.82 Å) bonds per nm², for the two new faces together.", "The slab is bare and stoichiometric. A learned potential (PET-OMat) chose its cut and starting positions, from which r²SCAN+rVV10 relaxed it, with its middle held.", "The values leave out spin–orbit coupling.", "The remaining notes are on the crystal's structure and ground state.", "The ground state's two gaps alone don't show whether spin–orbit coupling has inverted the bands.", "r²SCAN+rVV10 puts Cu's and Ag's filled d levels too high, so such a compound's gap is typically 0.6 to 1.1 eV too narrow, and can close.", "With spin–orbit coupling a gap in r²SCAN+rVV10 is usually too narrow, unless the bands are inverted, so it needn't be nearer the real one than the gap without."], "caution": "Some of these results are doubtful; see the notes after them.", "structure": {"cell": {"a": 12.811}, "sites": [["Ag", "4a", 0, 0, 0], ["Bi", "4c", 0.25, 0.25, 0.25], ["Bi", "16e", 0.6308, 0.6308, 0.6308], ["Te", "16e", 0.3843, 0.3843, 0.3843], ["Te", "16e", 0.8728, 0.8728, 0.8728]], "relaxed_in": "r²SCAN+rVV10", "starting_structure": "a calculated one from the Alexandria database", "slab": {"atoms": 70, "thickness_A": 22.6, "surface_cell": {"a": 9.06, "b": 12.81, "gamma": 90.0}}}, "values": {"surface_energy_J_per_m2": null, "ionisation_energy_eV": null, "electron_affinity_eV": null}, "ground_state": {"method": "r²SCAN+rVV10", "program": "dft", "energy_above_hull_meV_per_atom": 90, "magnetic_order": "none"}, "notes_on_the_results": {"notes": ["More than 3.5 Å below the face, neighbouring atoms move 1.0 Å against each other as the slab relaxes, so it may no longer be a piece of this crystal. So its figures are unreliable, and none is given as a value."], "on_the_method": {"known_error": "None applies, since it gives no value."}}, "run_times": {"this_property": ["The learned potential PET-OMat, first guess at the structure, which DFT may not use (14 atoms): 9 s on 4 vCPUs (AMD EPYC).", "The learned potential PET-OMat, screening and relaxations of candidate slabs, 5 runs (at most 128 atoms): from 69 s (1 face) to 5.8 min (8 faces) on 16 vCPUs (AMD EPYC), summing to 13 min.", "r²SCAN+rVV10 single point, 18 runs: from 7 s (14 atoms, 36 k-points) to 7.5 min (168 atoms, 4 k-points, cell with vacuum) on 16 vCPUs, summing to 43 min.", "r²SCAN+rVV10 single point, 5 runs (14 atoms): from 17 s (36 k-points) to 35 s (96 k-points) on 4 vCPUs, summing to 2.2 min.", "r²SCAN+rVV10 relaxation in a fixed cell, 5 runs (cell with vacuum): from 48 s (42 atoms, 4 k-points, 9 steps) to 41 min (168 atoms, 2 k-points, 25 steps) on 16 vCPUs, summing to 57 min.", "r²SCAN+rVV10 single point with band energies (70 atoms, 12 k-points, bands at 12 k-points, cell with vacuum): 2.4 min on 16 vCPUs (AMD EPYC).", "r²SCAN+rVV10 single point with band energies (168 atoms, 4 k-points, bands at 10 k-points, cell with vacuum): 20 min on 32 vCPUs (Intel Xeon).", "r²SCAN+rVV10 single point with band energies, 2 runs (14 atoms, bands at 1 k-point): 11 s (16 k-points) and 14 s (3×3×3 k-mesh) on 4 vCPUs (Intel Xeon).", "HSE06 single point with band energies (14 atoms, 3×3×3 k-mesh, bands at 4 k-points): 43 s on 16 vCPUs (AMD EPYC).", "Together these used 42 vCPU-hours.", "These runs were for 8 cuts of its faces together."]}}